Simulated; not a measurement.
{"film": "Ru", "face": "Ru(0001)", "precursor": "Ru(CH2CHCHCH2)(CO)3", "co_reactants": ["O2", "NH3"], "about": "A calculated cycle of thermal atomic layer deposition (ALD), in growth on one face of the film itself, so it says nothing of nucleation on another material. Its values are calculated, and use a measurement only where they say so. The precursor and the process may never have been tried, and volatility wasn't calculated. * marks an adsorbed species, (g) a gas and (s) a solid. Formulas show which atoms are joined, and no multiple bonds.", "caveat": "In rev-vdW-DF2's tests of this slab with Cl, CO and an adatom, a finer k-mesh than the energies' moved an energy of adsorption by up to 0.01 eV (0.5%), a wider cell (where the site was the same) by 0.01 eV (0.6%), and more held layers by 0.07 eV (3.3%), where the percentages are of those energies' mean size.", "series": ["Thermal ALD on Ru(0001) with O2 and then NH3, in which the metal's precursor changes", "Thermal ALD on Ru(0001) from Ru(CH2CHCHCH2)(CO)3, in which the co-reactant changes", "Thermal ALD from Ru(CH2CHCHCH2)(CO)3 and O2 and then NH3, in which the film or its face changes"], "conditions": "Ru(CH2CHCHCH2)(CO)3 at 10 Pa for 2 s, then O2 at 100 Pa for 10 s, then NH3 at 100 Pa for 10 s, each followed by 5 s in vacuum.", "method": {"slab": "The slab was cut from the crystal at rev-vdW-DF2's lattice (a = 2.711, c = 4.276 Å), and is 6.4 Å thick, with its lowest 50% of atoms held.", "dft": "Plane-wave PAW DFT in our DFT code. Each adsorbed fragment and each step was calculated alone on a slab about 11 to 14 Å wide. Learned potentials proposed poses and paths, and rev-vdW-DF2 gave the structures and the adsorbates' harmonic vibrations. r²SCAN+rVV10, optB88-vdW and RPBE are single points on those. optB88-vdW is close kin to rev-vdW-DF2, so their agreement shows little. RPBE has no dispersion, and can leave a molecule unbound on those structures, which acts as a false barrier to its landing, so its kinetics means little for bulky precursors.", "network": "The steps were listed by rule: the loss of each ligand, the scissions of small fragments, chosen transfers of H and of ligands, and the ways to volatile products. A step outside that list may be faster. A metal complex or silane that any of our cycles doses is taken only in the pose in which it lands, even where a step makes it on the face. Some have a form that is lower by 0.2 to about 2 eV, so such a step can be far too slow. A larger ligand breaks down only by the one or two routes that a rough search with the learned potential PET-MAD found easiest, and takes H in one order. That choice matters: for one Ru precursor, adding other cycles' carbon fragments cut the growth 7 to 600 times, and the precursor's own deposition thousands of times.", "rates": "Harmonic transition-state theory, on the adsorbates' own modes less a saddle's lowest, with those under 50 cm⁻¹ raised to that, and ideal gases with their full entropy. There's no tunnelling, and equivalent paths count once. Diffusion and a molecule's landing in its adsorbed state are assumed to have no barrier. An atom joins or leaves a solid, with no barrier, as a bare adatom. On a flat face a lone one usually lies well above the solid, so the last ligand may leave more easily at a real step or island. A metal atom can also do so with one of the face's O, as at a kink, and in a further run with one halogen. Either can give etching, which may or may not be real. Where DFT's layers of a compound film's own elements, or of Al or Zn, gather into islands, atoms also pass straight between those and the solids, which can speed etching as well as growth, though a step's values are a lone adatom's. Other atoms first have to leave theirs.", "simulation": "Our own mean-field rate equations, with 15 sites a nm² and nothing fitted to measurements, ran from the clean face for up to 100 cycles. Residues can go on building up for thousands, so even a growth that isn't marked as still changing may later fall, or stop. By-products never return, one with a metal, Si or B but no C or H leaves no faster than its vapour pressure in that functional allows (where it isn't also a reactant, and the calculated solids and 100 Pa of O2 can make it up; RPBE's is often many powers of ten above the others', and can give false etching), and the face keeps its structure. In a cycle, residues stay on top and block the face, and a solid that their chemical potentials favour is only noted. The precursor was also run by itself, on the steps that all its cycles on this face share, and once more with its metal's carbides, nitrides, oxides and phosphides free to grow and one atomic layer of the film within reach. Any carbon of its own can also become graphite, with no barrier, in a third such run, and in no other. In those three its own O, and its N except on a nitride, are crowded as its other fragments are. No other solid has a surface of its own, so the model can miss the growth of an oxide that ends a real window. The cycles ended sooner only where they repeated exactly, or were very slow to integrate. Any others are marked as still changing if their deposit varied by over 5% plus 0.005 atoms a nm² in the last 30, unless they swing. A swing's mean can depend on the time steps. Bare foreign adatoms that are under 1e-20 a site name no solid, unless the face also holds islands of them, or bare carbon chains.", "crowding": "A fragment's binding weakens as in DFT's layers of it, or of one with the same two or more atoms other than H, and steeply beyond the densest, which a small cell can make too sharp for a large ligand. Any other, and NH3, is raised by the layer's spreading pressure times its van der Waals footprint, and if it's volatile by at most its binding. Any attraction in DFT's layers is left out, unless single atoms gather into islands. A gas with a calculated vapour pressure counts as volatile above 1e-4 Pa, a sharp switch that can itself start or stop the growth. Only this cycle's own layers lend their curves, so another cycle on this face may crowd the same fragment differently. A molecule that may lie on top of the layer takes almost no room, so one that evaporates slowly can pile up past a layer. A metal complex's saddle is raised as its reactants are, and any other by the mean of its two sides. There are no hydrogen bonds between unlike species, so NH3 and H2O are hindered too much. In 5678 of our rev-vdW-DF2 calculations of a fragment or a saddle in a layer of another, made after this rule was chosen, the mean rise was 0.52 eV, and 0.80 eV by this rule, whose mean error was 0.50 eV (77% of the rises' mean size). 40% of those layers were of O, CO, Cl or F, and 75% on pure metals. A full layer can jam, since a step's products need their whole size in it, which can give a false lack of growth. Growth can be very sensitive to those sizes: making one residue 7% smaller cut one cycle's a hundredfold, and giving fragments that differ only in H their own sizes, in place of one, moved some onsets by over 200 K, in several functionals alike. The model also assumes that H crowds only H, that bare metal atoms crowd only each other, that a co-reactant's own O, N, halogen, Si, B, Al or Zn species crowd only each other (but for O beside a halide or oxide precursor), and that all the rest crowd each other. In DFT's layers those groups do crowd each other. The assumption stands in for a real layer's defects and for reactions on top of it, so the groups' amounts can add up to more than a real face holds. One further run has a single group. Where a layer was calculated in two cells, and its lone fragment binds more strongly in the wider one than in the narrower, that gain is left out, as is any smaller repulsion."}, "checks_against_measurements": ["This model missed our pass mark against published processes (70% of each outcome right, and temperatures within 50 K, better than guessing their median and 75% in order). So did an earlier version, whose cases guided its changes. It ran at its own doses, on flat faces, and is fitted to no case, but wasn't built blind to any. Growth counted, self-limited or not, at any temperature that the paper tried, unless one foreign solid stayed favoured. The figures are rev-vdW-DF2's. Its new cases are too few for a pass. Of 6 processes that grew the metal, it grew it in 3, but all of those are just old cases with one more dose. In 6 that grew an oxide or a nitride, it grew no metal, but nothing else either. For 7 precursors, its temperatures of decomposition were a mean 219 K from the published ones (42% of the absolute temperature; +162 K with its sign), or 120 K (23%; +40 K) if their carbon can become graphite, against 85 K for guessing their median. Many of the published ones are only upper bounds, and one is disputed. On the old cases, which are no test of the changes, it grew the metal in 19 of the 24 that did (RPBE in 4, and rev-vdW-DF2 in 2 if every adsorbate crowds every other), and wrongly in 3 of the 11 that didn't. It was off by 78 K (16%; +58 K) in 18 lowest reported temperatures of growth, against 47 K for guessing, and by 267 K (50%; +255 K) in 8 of decomposition, or 126 K (24%; +37 K) with graphite, against 86 K. Temperatures outside 50 to 650 °C count as those ends, and without graphite 9 of the 15 precursors didn't decompose below 650 °C. Most of the processes that grew the metal burn the ligands of Ru, Rh or Ir, and none confirms the model's growth from a chloride, or of a silicide or an aluminide.", "Against the tabulated enthalpies of 26 whole reactions of 12 precursors (halides, carbonyls and RuO₄), for each molecule of precursor, the mean absolute error was 1.57 eV (47% of the mean size) in rev-vdW-DF2, 1.59 (47%) in r²SCAN+rVV10, 1.94 (57%) in optB88-vdW and 1.76 (52%) in RPBE. Every one was too far uphill in every method, so the methods' spread doesn't show this error. VASP repeated three of them in all but RPBE, and was a further 0.05 to 0.36 eV uphill (2% to 13% of the error). In rev-vdW-DF2, 93 differences between them of over 0.3 eV (5.1 on average) were 15% off, and 95% had the right sign. So rev-vdW-DF2 missed our pass mark (0.5 eV and 15%). For 3 that burn two precursors' ligands, the mean absolute error was 5.53 eV (8.9% of the mean size) in rev-vdW-DF2, 4.46 (7.1%) in r²SCAN+rVV10, 5.67 (9.1%) in optB88-vdW and 4.88 (7.8%) in RPBE. So rev-vdW-DF2 missed our pass mark (the same).", "Against 15 barriers of small molecules on Ru, Rh, Ir and NiAl, derived from measurements (three are those of functionals that match molecular beams, one of them RPBE), the mean absolute error was 0.41 eV (46% of the mean size) in rev-vdW-DF2, 0.50 (55%) in r²SCAN+rVV10, 0.35 (39%) in optB88-vdW and 0.16 (18%) in RPBE. On average rev-vdW-DF2 put the 7 from the gas 0.56 eV (77%) too low, the 5 splittings on the surface 0.29 eV (31%) too low and the 3 recombinations 0.28 eV (22%) too high. In rev-vdW-DF2, 29 differences between them of over 0.2 eV (0.87 on average) were 58% off, and 86% had the right sign. So rev-vdW-DF2 missed our pass mark (0.2 eV and 25%, with differences under 50% off and 85% right in sign). RPBE met it. Trends between faces are barely tested. No measured case had a halogen, a precursor or a large ligand, or was on Mo or a silicide.", "Against 9 binding energies of H, O and small molecules on Ru, Rh and Ir, derived from measurements, the mean absolute error was 0.33 eV (29% of the mean size) in rev-vdW-DF2, 0.49 (43%) in r²SCAN+rVV10, 0.33 (29%) in optB88-vdW and 0.29 (25%) in RPBE. In rev-vdW-DF2, all of them were too strong. RPBE's error is mostly that of NH₃ and two alkanes, which it binds too weakly or not at all. In rev-vdW-DF2, 7 differences between them of over 0.2 eV (0.61 on average) were 25% off, and 100% had the right sign. So rev-vdW-DF2 missed our pass mark (0.2 eV and 25%, with differences under 50% off and 85% right in sign). Trends between faces are barely tested. No measured case had a halogen, a precursor or a large ligand, or was on Mo or a compound."], "this_network": {"fragments": 86, "steps": {"with a saddle": 154, "with no saddle on their lowest proposed path": 3, "with an estimated top": 1}, "layers": 17}, "how_steps_are_given": "Each functional's list is the reaction energy and the barrier (electronic, in eV), and log10 of the rate constant per second at 200, 300 and 400 °C. All are for the bare face, and count from reactants that lie apart, so crowding changes them. A rate is the constant times each reactant's coverage, and a landing's is for one site at its dose's pressure. The bonds and the prefactor are rev-vdW-DF2's, and the prefactor goes with the electronic barrier at 300 °C. The lists of fastest steps rank only scissions, chosen transfers and desorption, and not additions or most other reverse steps, which may be faster.", "cycle": {"simulation": "rev-vdW-DF2's at 275 °C", "outcome": "self-limited growth", "its last cycle's balance for each Ru atom, to two figures, without traces but with side reactions, which an endless supply of gas can make huge": "Ru(CH2CHCHCH2)(CO)3(g) + 4.7 O2(g) → Ru(s) + 5.5 CO2(g) + 1.6 CO(g) + 3 H2(g)", "route": "One closed route along that cycle's net flows, for one unit of Ru. Others run beside it, so its net reaction needn't be the balance. On balance this route takes up no NH3.", "net": {"reaction": "Ru(CH2CHCHCH2)(CO)3(g) + 11/2 O2(g) → Ru(s) + 7 CO2(g) + 3 H2(g)", "electronic energy, and free energy at 200, 300 and 400 °C with each gas at 1 bar, in eV": {"rev-vdW-DF2": [-23.05, -25.06, -25.4, -25.76], "r²SCAN+rVV10": [-22.58, -24.59, -24.94, -25.29], "optB88-vdW": [-23.05, -25.06, -25.4, -25.76], "RPBE": [-22.62, -24.63, -24.97, -25.33]}, "agreement": "The functionals agree on the sign at 300 °C, where they differ by up to 0.46 eV, or 2% of its mean size.", "by_other_methods": {"about": "Enthalpy at 298 K, partly from measurement. The gases and the solid's free atoms are in each method, in Gaussians, with rev-vdW-DF2's vibrations. The atoms condense by their elements' measured enthalpies of sublimation (CRC Handbook, 2000), and a compound forms from its elements in rev-vdW-DF2. It has no spin–orbit coupling, whose lowering of a heavy atom would put deposition further downhill. No rate or simulation uses it. Against the tabulated enthalpies of 12 reductions of gaseous halides and oxides by H₂, the mean absolute error was 0.46 eV (20% of the mean size) in ωB97M-V, 0.55 (23%) in ωB97M(2) and 0.35 (15%) in CCSD(T). So ωB97M-V missed our pass mark (0.5 eV and 15%). On the 26 reactions by which the slabs' methods were checked, the mean absolute error was 0.72 eV (21% of the mean size) in ωB97M-V, 0.85 (25%) in ωB97M(2) and 0.32 (9.4%) in CCSD(T). On the 3 that burn ligands, the mean absolute error was 1.68 eV (2.7% of the mean size) in ωB97M-V, 1.68 (2.7%) in ωB97M(2) and 0.32 (2.1%) in CCSD(T) (on the 1 that gave a value). No scored case had Rh or Ir.", "enthalpy_at_25_°C_eV": {"CCSD(T)": -24.18, "ωB97M-V": -24.37, "ωB97M(2)": -23.69}}}, "doses": [{"dose": "Ru(CH2CHCHCH2)(CO)3", "sum": "Ru(CH2CHCHCH2)(CO)3(g) + 3 O* → Ru(s) + 3 CO2(g) + 4/3 CCHC* + 7/3 H2(g)", "steps": [{"step": "Ru(CH2CHCHCH2)(CO)3(g) → Ru(CH2CHCHCH2)(CO)3*", "rev-vdW-DF2": [-4.23, 0.0, 3.7, 3.7, 3.6], "r²SCAN+rVV10": [-4.88, 0.0, 3.7, 3.7, 3.6], "optB88-vdW": [-4.0, 0.0, 3.7, 3.7, 3.6], "RPBE": [-1.61, 0.0, 3.7, 3.7, 3.6]}, {"step": "Ru(CH2CHCHCH2)(CO)3* → Ru(CH2CHCHCH)(CO)3* + H*", "rev-vdW-DF2": [-0.32, 0.29, 11.2, 11.6, 11.8], "r²SCAN+rVV10": [-0.36, 0.3, 11.1, 11.5, 11.8], "optB88-vdW": [-0.26, 0.34, 10.7, 11.1, 11.4], "RPBE": [-0.28, 0.33, 10.8, 11.3, 11.6], "bonds_at_the_saddle": "C–H 1.58 Å", "log10_prefactor": 14.1}, {"step": "Ru(CH2CHCHCH)(CO)3* → Ru(CO)3* + CH2CHCHCH*", "rev-vdW-DF2": [-0.12, 0.56, 7.6, 8.8, 9.6], "r²SCAN+rVV10": [-0.13, 0.67, 6.5, 7.8, 8.7], "optB88-vdW": [-0.06, 0.49, 8.3, 9.4, 10.1], "RPBE": [-0.17, 0.18, 11.7, 12.1, 12.4], "bonds_at_the_saddle": "Ru–C 2.83 Å", "log10_prefactor": 13.7}, {"step": "Ru(CO)3* → Ru(CO)2* + CO*", "note": "Its top isn't a converged saddle, but is held where a learned potential's was.", "rev-vdW-DF2": [-0.11, 0.21, 11.0, 11.3, 11.6], "r²SCAN+rVV10": [-0.18, 0.24, 10.7, 11.1, 11.4], "optB88-vdW": [-0.08, 0.23, 10.8, 11.2, 11.5], "RPBE": [-0.05, 0.26, 10.4, 10.9, 11.2], "log10_prefactor": 13.2}, {"step": "CH2CHCHCH* → CHCHCHCH* + H*", "rev-vdW-DF2": [-0.45, 0.32, 10.6, 10.9, 11.2], "r²SCAN+rVV10": [-0.52, 0.28, 11.0, 11.2, 11.4], "optB88-vdW": [-0.28, 0.48, 8.9, 9.5, 10.0], "RPBE": [-0.29, 0.47, 9.0, 9.6, 10.0], "bonds_at_the_saddle": "C–H 1.46 Å", "log10_prefactor": 13.7}, {"step": "Ru(CO)2* → Ru(CO)* + CO*", "rev-vdW-DF2": [0.18, 0.41, 9.1, 9.9, 10.5], "r²SCAN+rVV10": [0.25, 0.51, 8.0, 9.0, 9.7], "optB88-vdW": [0.07, 0.33, 10.0, 10.6, 11.1], "RPBE": [-0.23, 0.13, 12.1, 12.4, 12.6], "bonds_at_the_saddle": "Ru–O 3.27 Å", "log10_prefactor": 13.5}, {"step": "CHCHCHCH* → CHCHCHC* + H*", "rev-vdW-DF2": [-0.36, 0.24, 11.6, 11.9, 12.1], "r²SCAN+rVV10": [-0.41, 0.23, 11.7, 12.0, 12.2], "optB88-vdW": [-0.34, 0.26, 11.3, 11.7, 11.9], "RPBE": [-0.34, 0.25, 11.4, 11.8, 12.0], "bonds_at_the_saddle": "C–H 1.58 Å", "log10_prefactor": 14.0}, {"step": "CHCHCHC* → CHCHC* + CH*", "rev-vdW-DF2": [-0.01, 0.83, 4.5, 6.0, 7.0], "r²SCAN+rVV10": [-0.1, 0.87, 4.0, 5.6, 6.7], "optB88-vdW": [-0.03, 0.85, 4.3, 5.8, 6.9], "RPBE": [0.0, 0.84, 4.3, 5.9, 7.0], "bonds_at_the_saddle": "C–C 1.91 Å", "log10_prefactor": 13.3}, {"step": "CHCHC* → CCHC* + H*", "rev-vdW-DF2": [0.09, 0.65, 7.6, 8.6, 9.3], "r²SCAN+rVV10": [0.06, 0.66, 7.5, 8.5, 9.2], "optB88-vdW": [0.17, 0.73, 6.7, 7.9, 8.7], "RPBE": [0.14, 0.7, 7.0, 8.1, 8.9], "bonds_at_the_saddle": "C–H 1.67 Å", "log10_prefactor": 14.3}, {"step": "Ru(CO)* → Ru* + CO*", "rev-vdW-DF2": [-0.19, 0.27, 10.0, 10.5, 10.9], "r²SCAN+rVV10": [-0.21, 0.27, 9.9, 10.5, 10.8], "optB88-vdW": [-0.22, 0.26, 10.1, 10.5, 10.9], "RPBE": [-0.22, 0.31, 9.6, 10.2, 10.6], "bonds_at_the_saddle": "Ru–C 2.84 Å", "log10_prefactor": 12.9}, {"step": "CO* + O* → CO2*", "times": "3", "rev-vdW-DF2": [1.39, 1.67, -4.9, -1.8, 0.4], "r²SCAN+rVV10": [1.45, 1.85, -6.7, -3.3, -0.9], "optB88-vdW": [1.46, 1.68, -5.0, -1.9, 0.3], "RPBE": [1.5, 1.68, -4.9, -1.8, 0.3], "bonds_at_the_saddle": "O–C 1.69 Å", "log10_prefactor": 12.9}, {"step": "CO2* → CO2(g)", "times": "3", "rev-vdW-DF2": [0.5, 0.5, 10.9, 11.8, 12.4], "r²SCAN+rVV10": [0.74, 0.74, 8.3, 9.7, 10.6], "optB88-vdW": [0.45, 0.45, 11.4, 12.2, 12.8], "RPBE": [-0.37, 0.0, 13.0, 13.1, 13.1], "log10_prefactor": 16.2}, {"step": "CH* → C* + H*", "times": "1/3", "rev-vdW-DF2": [0.05, 0.84, 5.2, 6.6, 7.6], "r²SCAN+rVV10": [-0.04, 0.82, 5.4, 6.8, 7.8], "optB88-vdW": [0.11, 0.9, 4.6, 6.1, 7.2], "RPBE": [0.12, 0.9, 4.7, 6.2, 7.2], "bonds_at_the_saddle": "C–H 1.62 Å", "log10_prefactor": 14.1}, {"step": "2 CH* → C2H2*", "times": "1/3", "rev-vdW-DF2": [0.42, 1.22, -0.2, 2.1, 3.7], "r²SCAN+rVV10": [0.53, 1.34, -1.6, 1.0, 2.7], "optB88-vdW": [0.45, 1.23, -0.4, 2.0, 3.6], "RPBE": [0.38, 1.17, 0.3, 2.5, 4.1], "bonds_at_the_saddle": "C–C 2.09 Å", "log10_prefactor": 12.8}, {"step": "C2H2* → CHC* + H*", "times": "1/3", "rev-vdW-DF2": [-0.07, 0.68, 7.3, 8.3, 9.1], "r²SCAN+rVV10": [-0.15, 0.65, 7.6, 8.6, 9.4], "optB88-vdW": [-0.02, 0.73, 6.7, 7.9, 8.8], "RPBE": [-0.01, 0.74, 6.6, 7.8, 8.7], "bonds_at_the_saddle": "C–H 1.59 Å", "log10_prefactor": 14.3}, {"step": "CHC* + C* → CCHC*", "times": "1/3", "rev-vdW-DF2": [0.33, 1.23, 0.0, 2.3, 3.9], "r²SCAN+rVV10": [0.47, 1.34, -1.1, 1.4, 3.1], "optB88-vdW": [0.3, 1.25, -0.1, 2.2, 3.8], "RPBE": [0.27, 1.23, 0.1, 2.3, 3.9], "bonds_at_the_saddle": "C–C 1.90 Å", "log10_prefactor": 13.1}, {"step": "2 H* → H2*, with no saddle by assumption", "times": "7/3", "note": "Many starts of H2* fell apart as they relaxed on the learned potential PET-MAD, so the simulation lets it split and rejoin with no saddle, beside any path that has one. DFT didn't test that.", "reaction_energy_eV": {"rev-vdW-DF2": 0.71, "r²SCAN+rVV10": 0.77, "optB88-vdW": 0.67, "RPBE": 0.66}}, {"step": "H2* → H2(g)", "times": "7/3", "rev-vdW-DF2": [0.52, 0.52, 9.1, 9.9, 10.5], "r²SCAN+rVV10": [0.69, 0.69, 7.3, 8.5, 9.3], "optB88-vdW": [0.44, 0.44, 9.9, 10.6, 11.1], "RPBE": [0.28, 0.28, 11.6, 12.0, 12.3], "log10_prefactor": 14.5}, {"step": "Ru* → Ru(s)", "reaction_energy_eV": {"rev-vdW-DF2": -1.34, "r²SCAN+rVV10": -1.37, "optB88-vdW": -1.26, "RPBE": -1.24}}]}, {"dose": "O2", "sum": "4/3 CCHC* + 11/2 O2(g) → 4 CO2(g) + 2/3 H2(g) + 3 O*", "steps": [{"step": "CCHC* → CHC* + C*", "times": "4/3", "rev-vdW-DF2": [-0.33, 0.91, 4.3, 5.9, 7.1], "r²SCAN+rVV10": [-0.47, 0.86, 4.7, 6.3, 7.4], "optB88-vdW": [-0.3, 0.95, 3.9, 5.6, 6.8], "RPBE": [-0.27, 0.96, 3.7, 5.5, 6.7], "bonds_at_the_saddle": "C–C 1.90 Å", "log10_prefactor": 13.9}, {"step": "O2(g) → O2*", "times": "11/2", "rev-vdW-DF2": [-1.0, 0.0, 5.2, 5.1, 5.1], "r²SCAN+rVV10": [-0.82, 0.0, 5.2, 5.1, 5.1], "optB88-vdW": [-1.02, 0.0, 5.2, 5.1, 5.1], "RPBE": [-0.36, 0.0, 5.2, 5.0, 4.7]}, {"step": "O2* → 2 O*, with no saddle by assumption", "times": "11/2", "note": "Many starts of O2* fell apart as they relaxed on the learned potential PET-MAD, so the simulation lets it split and rejoin with no saddle, beside any path that has one. DFT didn't test that.", "reaction_energy_eV": {"rev-vdW-DF2": -5.12, "r²SCAN+rVV10": -5.59, "optB88-vdW": -5.11, "RPBE": -4.73}}, {"step": "CHC* + O* → CHCO*", "times": "4/3", "rev-vdW-DF2": [0.84, 2.14, -9.6, -5.6, -2.8], "r²SCAN+rVV10": [0.98, 2.37, -12.0, -7.6, -4.5], "optB88-vdW": [0.85, 2.1, -9.2, -5.3, -2.5], "RPBE": [0.65, 2.05, -8.7, -4.9, -2.2], "bonds_at_the_saddle": "C–O 1.81 Å", "log10_prefactor": 13.2}, {"step": "CHCO* → CO* + CH*", "times": "4/3", "rev-vdW-DF2": [-0.89, 0.36, 10.0, 10.6, 11.1], "r²SCAN+rVV10": [-0.95, 0.43, 9.3, 10.1, 10.6], "optB88-vdW": [-0.99, 0.34, 10.2, 10.8, 11.3], "RPBE": [-1.11, 0.26, 11.1, 11.5, 11.9], "bonds_at_the_saddle": "C–C 1.74 Å", "log10_prefactor": 13.8}, {"step": "CH* → C* + H*", "times": "4/3", "values": "as above"}, {"step": "C* + O* → CO*", "times": "8/3", "rev-vdW-DF2": [0.25, 2.28, -10.4, -6.1, -3.2], "r²SCAN+rVV10": [0.44, 2.51, -12.7, -8.1, -4.8], "optB88-vdW": [0.18, 2.3, -10.6, -6.3, -3.3], "RPBE": [-0.21, 2.21, -9.6, -5.5, -2.6], "bonds_at_the_saddle": "C–O 1.77 Å", "log10_prefactor": 13.9}, {"step": "CO* + O* → CO2*", "times": "4", "values": "as above"}, {"step": "CO2* → CO2(g)", "times": "4", "values": "as above"}, {"step": "2 H* → H2*, with no saddle by assumption", "times": "2/3", "values": "as above"}, {"step": "H2* → H2(g)", "times": "2/3", "values": "as above"}]}]}, "competing_reactions": {"fastest_steps_of_each_reactant_and_ligand": {"Ru(CH2CHCHCH2)(CO)3*": [{"step": "Ru(CH2CHCHCH2)(CO)3* → Ru(CH2CHCHCH)(CO)3* + H*", "values": "as above"}, {"step": "Ru(CH2CHCHCH2)(CO)3* → Ru(CO)3* + CH2CHCHCH2*", "rev-vdW-DF2": [-0.12, 0.32, 9.9, 10.5, 10.9], "r²SCAN+rVV10": [-0.14, 0.38, 9.2, 10.0, 10.5], "optB88-vdW": [-0.05, 0.28, 10.3, 10.8, 11.2], "RPBE": [-0.18, 0.3, 10.1, 10.6, 11.0], "bonds_at_the_saddle": "Ru–C 2.33 Å", "log10_prefactor": 13.3}, {"step": "Ru(CH2CHCHCH2)(CO)3* → Ru(CH2CHCHCH2)(CO)2* + CO*", "rev-vdW-DF2": [0.14, 0.7, 6.7, 8.0, 8.9], "r²SCAN+rVV10": [0.19, 0.76, 6.1, 7.5, 8.5], "optB88-vdW": [0.03, 0.7, 6.7, 8.0, 8.9], "RPBE": [-0.37, 0.67, 7.0, 8.2, 9.1], "bonds_at_the_saddle": "Ru–C 2.83 Å", "log10_prefactor": 14.2}, {"step": "Ru(CH2CHCHCH2)(CO)3* → Ru(CH2CHCHCH2)(CO)3(g)", "rev-vdW-DF2": [4.23, 4.23, -26.1, -18.2, -12.6], "r²SCAN+rVV10": [4.88, 4.88, -33.1, -23.9, -17.5], "optB88-vdW": [4.0, 4.0, -23.8, -16.2, -10.9], "RPBE": [1.61, 1.61, 1.8, 4.8, 7.0], "log10_prefactor": 19.0}], "O2*": [{"step": "O2* → 2 O*", "note": "Its lowest proposed path had no saddle. Any further barrier is the height of a pose on that path over the lowest one.", "rev-vdW-DF2": [-5.12, 0.0, 13.0, 13.1, 13.1], "r²SCAN+rVV10": [-5.59, 0.0, 13.0, 13.1, 13.1], "optB88-vdW": [-5.11, 0.0, 13.0, 13.1, 13.1], "RPBE": [-4.73, 0.0, 13.0, 13.1, 13.1], "log10_prefactor": 13.1}, {"step": "O2* → O2(g)", "rev-vdW-DF2": [1.0, 1.0, 5.8, 7.5, 8.7], "r²SCAN+rVV10": [0.82, 0.82, 7.7, 9.1, 10.1], "optB88-vdW": [1.02, 1.02, 5.5, 7.3, 8.5], "RPBE": [0.36, 0.36, 12.6, 13.1, 13.1], "log10_prefactor": 16.3}], "NH3*": [{"step": "NH3* → NH3(g)", "rev-vdW-DF2": [1.19, 1.19, 3.7, 5.6, 7.0], "r²SCAN+rVV10": [1.3, 1.3, 2.4, 4.6, 6.1], "optB88-vdW": [1.17, 1.17, 3.9, 5.8, 7.2], "RPBE": [0.64, 0.64, 9.5, 10.4, 11.1], "log10_prefactor": 16.1}, {"step": "NH3* + O* → NH2* + OH*", "rev-vdW-DF2": [0.55, 1.15, 1.0, 3.0, 4.4], "r²SCAN+rVV10": [0.57, 1.22, 0.3, 2.4, 3.9], "optB88-vdW": [0.58, 1.14, 1.1, 3.1, 4.5], "RPBE": [0.66, 1.13, 1.2, 3.2, 4.6], "bonds_at_the_saddle": "N–H 2.07 Å, H–O 0.99 Å", "log10_prefactor": 13.1}, {"step": "NH3* → NH2* + H*", "rev-vdW-DF2": [-0.18, 1.21, 1.0, 3.0, 4.4], "r²SCAN+rVV10": [-0.24, 1.24, 0.7, 2.8, 4.2], "optB88-vdW": [-0.12, 1.27, 0.4, 2.5, 3.9], "RPBE": [-0.01, 1.36, -0.6, 1.7, 3.2], "bonds_at_the_saddle": "N–H 1.42 Å", "log10_prefactor": 13.7}], "CH2CHCHCH2*": [{"step": "CH2CHCHCH2* → CH2CHCHCH* + H*", "rev-vdW-DF2": [-0.31, 0.34, 10.3, 10.8, 11.1], "r²SCAN+rVV10": [-0.34, 0.34, 10.3, 10.7, 11.1], "optB88-vdW": [-0.27, 0.37, 9.9, 10.5, 10.9], "RPBE": [-0.28, 0.36, 10.0, 10.6, 11.0], "bonds_at_the_saddle": "C–H 1.56 Å", "log10_prefactor": 13.7}, {"step": "CH2CHCHCH2* + O* → CH2CHCHCH* + OH*", "rev-vdW-DF2": [0.42, 1.46, -1.2, 1.4, 3.1], "r²SCAN+rVV10": [0.47, 1.56, -2.3, 0.5, 2.4], "optB88-vdW": [0.43, 1.49, -1.5, 1.1, 2.9], "RPBE": [0.39, 1.46, -1.2, 1.4, 3.2], "bonds_at_the_saddle": "C–H 1.49 Å, H–O 1.27 Å", "log10_prefactor": 14.2}, {"step": "CH2CHCHCH2* → CH2CHCHCH2(g)", "rev-vdW-DF2": [2.5, 2.5, -8.7, -4.0, -0.8], "r²SCAN+rVV10": [2.91, 2.91, -13.0, -7.6, -3.8], "optB88-vdW": [2.27, 2.27, -6.2, -2.0, 1.0], "RPBE": [1.01, 1.01, 7.2, 9.1, 10.4], "log10_prefactor": 18.0}], "CO*": [{"step": "CO* → CO(g)", "rev-vdW-DF2": [2.03, 2.03, -5.3, -1.7, 0.8], "r²SCAN+rVV10": [2.22, 2.22, -7.3, -3.4, -0.6], "optB88-vdW": [1.99, 1.99, -4.8, -1.3, 1.1], "RPBE": [1.65, 1.65, -1.2, 1.7, 3.7], "log10_prefactor": 16.2}, {"step": "CO* → C* + O*", "rev-vdW-DF2": [-0.25, 2.03, -8.7, -5.1, -2.5], "r²SCAN+rVV10": [-0.44, 2.07, -9.1, -5.4, -2.8], "optB88-vdW": [-0.18, 2.13, -9.8, -5.9, -3.2], "RPBE": [0.21, 2.42, -12.9, -8.5, -5.4], "bonds_at_the_saddle": "C–O 1.77 Å", "log10_prefactor": 12.8}]}, "the_precursor_alone": {"about": "One dose and purge of the precursor on the clean face at 400 °C, in rev-vdW-DF2's simulation.", "gases_given_off_less_taken_up_per_nm2": {"CO(g)": 12, "H2(g)": 9.3, "Ru(CH2CHCHCH2)(CO)3(g)": -4.0, "CH2CHCHCH2(g)": 0.0082}, "left_on_each_nm2": {"CCHC*": 5.3}, "one_of_its_routes": "Ru(CH2CHCHCH2)(CO)3(g) → Ru(s) + 4/3 CCHC* + 3 CO(g) + 7/3 H2(g)", "steps": [{"step": "Ru(CH2CHCHCH2)(CO)3(g) → Ru(CH2CHCHCH2)(CO)3*", "values": "as above"}, {"step": "Ru(CH2CHCHCH2)(CO)3* → Ru(CH2CHCHCH)(CO)3* + H*", "values": "as above"}, {"step": "Ru(CH2CHCHCH)(CO)3* → Ru(CO)3* + CH2CHCHCH*", "values": "as above"}, {"step": "Ru(CO)3* → Ru(CO)2* + CO*", "values": "as above"}, {"step": "CH2CHCHCH* → CHCHCHCH* + H*", "values": "as above"}, {"step": "Ru(CO)2* → Ru(CO)* + CO*", "values": "as above"}, {"step": "CHCHCHCH* → CHCHCHC* + H*", "values": "as above"}, {"step": "CHCHCHC* → CHCHC* + CH*", "values": "as above"}, {"step": "CHCHC* → CCHC* + H*", "values": "as above"}, {"step": "Ru(CO)* → Ru* + CO*", "values": "as above"}, {"step": "CO* → CO(g)", "times": "3", "values": "as above"}, {"step": "CH* → C* + H*", "times": "1/3", "values": "as above"}, {"step": "2 CH* → C2H2*", "times": "1/3", "values": "as above"}, {"step": "C2H2* → CHC* + H*", "times": "1/3", "values": "as above"}, {"step": "CHC* + C* → CCHC*", "times": "1/3", "values": "as above"}, {"step": "2 H* → H2*, with no saddle by assumption", "times": "7/3", "values": "as above"}, {"step": "H2* → H2(g)", "times": "7/3", "values": "as above"}, {"step": "Ru* → Ru(s)", "values": "as above"}]}, "by_thermodynamics": {"about": "Each reactant's most favourable overall reaction by itself or with the film, whatever its rate, among the calculated solids and this network's gases, by rev-vdW-DF2's free energy at 300 °C.", "Ru(CH2CHCHCH2)(CO)3": {"reaction": "Ru(CH2CHCHCH2)(CO)3(g) → Ru(s) + 4 C(s) + 3/2 CO2(g) + 3/2 CH4(g)", "electronic energy, and free energy at 200, 300 and 400 °C with each gas at 1 bar, in eV": {"rev-vdW-DF2": [-3.34, -4.27, -4.46, -4.63], "r²SCAN+rVV10": [-3.41, -4.34, -4.52, -4.7], "optB88-vdW": [-3.26, -4.19, -4.38, -4.55], "RPBE": [-2.63, -3.57, -3.75, -3.92]}, "agreement": "The functionals agree on the sign at 300 °C, where they differ by up to 0.77 eV, or 18% of its mean size."}, "O2": {"reaction": "Ru(s) + O2(g) → RuO2(s)", "electronic energy, and free energy at 200, 300 and 400 °C with each gas at 1 bar, in eV": {"rev-vdW-DF2": [-3.52, -2.56, -2.37, -2.18], "r²SCAN+rVV10": [-3.73, -2.77, -2.58, -2.4], "optB88-vdW": [-3.79, -2.83, -2.64, -2.45], "RPBE": [-2.5, -1.54, -1.35, -1.16]}, "agreement": "The functionals agree on the sign at 300 °C, where they differ by up to 1.29 eV, or 58% of its mean size."}, "NH3": {"reaction": "NH3(g) → 3/2 H2(g) + 1/2 N2(g)", "electronic energy, and free energy at 200, 300 and 400 °C with each gas at 1 bar, in eV": {"rev-vdW-DF2": [0.84, -0.01, -0.12, -0.24], "r²SCAN+rVV10": [0.99, 0.14, 0.03, -0.09], "optB88-vdW": [0.77, -0.08, -0.19, -0.31], "RPBE": [0.8, -0.05, -0.16, -0.28]}, "agreement": "The functionals disagree on the sign at 300 °C, where they differ by up to 0.22 eV, or 176% of its mean size."}}, "decomposition_in_the_gas": {"method": "Single points in Gaussian bases in our DFT code, on PBE0-D3(BJ) structures, for the single steps that a search with the learned potential OrbMol-v2 found likeliest. Saddles have transition-state theory's rates, and bonds that break without one a ceiling, from rejoining at every collision. The rates are for 10 Pa of the vapour in 100 Pa of N2, and are forward ones alone, so less is lost where the products rejoin. Surfaces, chains and routes of several steps aren't counted, and can be far faster. Against 5 measured rates of silanes' and aluminium alkyls' eliminations at high pressure, the rates were off by a mean factor of 18.1 in ωB97M-V, 19.8 in PBE0-D3(BJ) and 86.0 in r²SCAN-D4. As free-energy barriers, in ωB97M-V, 8 differences between them of over 0.2 eV (0.68 on average) were 29% off, and 100% had the right sign. So ωB97M-V missed our pass mark (tenfold, with differences under 50% off and 85% right in sign). No transition metal's rate was checked, nor the slowing at low pressure. These rates aren't in the simulation.", "Ru(CH2CHCHCH2)(CO)3": {"fastest_at_400_°C": "Ru(CH2CHCHCH2)(CO)3 → Ru(CH2CHCHCH2)(CO)2 + CO", "log10 of a ceiling on the calculated channels' forward rate per second at 200, 300 and 400 °C": {"ωB97M-V": [0.9, 3.8, 5.4], "PBE0-D3(BJ)": [-1.2, 2.2, 4.4], "r²SCAN-D4": [-1.7, 1.8, 4.2], "ωB97M(2)": [-0.8, 2.5, 4.7], "CCSD(T)": [0.4, 3.5, 5.2]}}, "O2": {"fastest_at_400_°C": "O2 → 2 O", "log10 of a ceiling on the calculated channels' forward rate per second at 200, 300 and 400 °C": {"ωB97M-V": [-48.3, -38.7, -32.0], "PBE0-D3(BJ)": [-49.1, -39.4, -32.5], "r²SCAN-D4": [-51.4, -41.2, -34.1], "ωB97M(2)": [-47.9, -38.4, -31.7], "CCSD(T)": [-45.8, -36.6, -30.2]}}, "NH3": {"fastest_at_400_°C": "NH3 → NH2 + H", "log10 of a ceiling on the calculated channels' forward rate per second at 200, 300 and 400 °C": {"ωB97M-V": [-38.2, -29.6, -23.6], "PBE0-D3(BJ)": [-36.8, -28.6, -22.7], "r²SCAN-D4": [-36.3, -28.1, -22.3], "ωB97M(2)": [-38.4, -29.8, -23.8], "CCSD(T)": [-37.9, -29.4, -23.5]}}}}, "simulated_growth": {"about": "Simulated every 25 °C. Growth is the metal's atoms a nm² in the last cycle, and counts from 0.15. It's unlimited, as in chemical vapour deposition, if it's over 30 or if a dose of the precursor by itself still deposits over a quarter as much after 200 to 1,900 s of it, on the shared steps, which lack any traps or routes that this cycle's add. That deposit may then still be changing, by tenfold or more. What one reactant deposits otherwise is named at about that share, and etching is a net loss of the metal. Such rates assume an endless supply of gas. Self-limited growth needn't be saturated, since the cycle may clear the residues that stop a reactant by itself. A window is where growth is self-limited, the metal's share of the deposit is within 9 at.% of the film's, the precursor doesn't go on depositing with its residues, and no foreign solid is named. One is named only if it's favoured at the end of every dose (in unlimited growth, of the precursor's), among the elements and the incomplete set of compounds, nearly all binary, that were calculated. The face also has to hold over one atom a nm² of each of its foreign elements, even if only in whole ligands, so a solid may be favoured within a window too. Of several, the one that gains most for each of its atoms is named, though another may be more stable. All four functionals put every checked deposition from a halide, a carbonyl or RuO4 too far uphill, by about half of its enthalpy's mean size, so a lack of growth, or etching, may be false even where they agree.", "doubt": "As the precursor lands, a ligand already lets go of much of its hold on the metal, so its binding includes that, and its first barriers aren't those of the whole molecule. Whether a search finds such a form is partly chance, and can make similar precursors' binding differ by over 2 eV. The precursor's carbon has no sink in the model's main runs, so any that stays shuts the face, and limits the growth by assumption. A lack of deposition by the precursor alone, or a window's upper end, is therefore no sign that it's stable. In the other limit, if its carbon can also become graphite with no barrier, which may be too easy, the precursor alone first goes on depositing at 250 °C in rev-vdW-DF2. Only bare C atoms and chains become graphite, so any other fragments can jam the face, and delay that by over 100 K. RuO2 leaves as fast as its vapour pressure in the model allows at 500 °C in RPBE. That rate is an upper bound, and the pressure can be several powers of ten off, so any etching, onset or end of growth there is unsure. Whether rev-vdW-DF2 has a window rests on which adsorbates are assumed to crowd each other.", "rev-vdW-DF2": {"outcomes": {"50 °C": "no growth of Ru, with solid C favoured", "75 to 100 °C": "no growth of Ru, with solid RuO2 favoured", "125 to 650 °C": "self-limited growth"}, "°C": [100, 150, 200, 250, 300, 350, 400], "Ru in a cycle": [0, 3.4, 3.9, 4.0, 4.0, 4.1, 4.5], "Ru from the precursor alone, with no sink for its carbon": [0, 0, 0, 0, 0, 0, 0], "Ru from the precursor alone, if its residues can form solids, and its carbon graphite, with no barrier": [0.025, 0, 0, 5.3, 5.7, 14, 120], "earlier_cycles_that_did_grow_where_the_last_doesn't,_if_ten_or_more": {"100 °C": 31}, "C left in broken ligands by its first dose": [8.1, 15, 16, 16, 16, 16, 16], "at_100_°C_where_the_cycles_give_no_growth": {"left_on_each_nm2": {"O*": 16, "CCHC*": 2.2, "RuO(CH2CHCHCH2)*": 1.4, "H*": 0.11}, "most_limiting_step": "The face is still slowly filling with C and O, of which the doses remove less than they bring."}}, "r²SCAN+rVV10": {"outcomes": {"50 °C": "no growth of Ru, with solid RuO2 favoured", "75 °C": "no growth of Ru, with solid C favoured", "100 to 125 °C": "self-limited growth, with solid RuO2 favoured", "150 to 650 °C": "self-limited growth"}, "°C": [100, 150, 200, 250, 300, 350, 400], "Ru in a cycle": [1.1, 2.7, 3.7, 4.0, 4.0, 4.0, 4.2], "Ru from the precursor alone, with no sink for its carbon": [0.024, 0, 0, 0, 0, 0, 0], "Ru from the precursor alone, if its residues can form solids, and its carbon graphite, with no barrier": [0.024, 0, 0, 5.3, 5.4, 7.7, 42], "C left in broken ligands by its first dose": [7.7, 11, 16, 16, 16, 16, 16], "at_75_°C_where_the_cycles_give_no_growth": {"left_on_each_nm2": {"O*": 16, "H*": 5.9, "CH*": 2.3, "CCHC*": 2.1}, "most_limiting_step": "The face is still slowly filling with O, of which the doses remove less than they bring."}}, "optB88-vdW": {"outcomes": {"50 to 75 °C": "no growth of Ru, with solid C favoured", "100 to 175 °C": "no growth of Ru, with solid RuO2 favoured", "200 °C": "self-limited growth, with solid C favoured", "225 to 600 °C": "self-limited growth", "625 to 650 °C": "self-limited growth; the precursor by itself deposits more if its residues can form RuC (which is unstable to its elements at 300 °C, and so stands for an impure film)"}, "°C": [100, 150, 200, 250, 300, 350, 400], "Ru in a cycle": [0, 0, 0.47, 3.9, 4.0, 4.1, 4.5], "Ru from the precursor alone, with no sink for its carbon": [0, 0, 0, 0, 0, 0, 0], "Ru from the precursor alone, if its residues can form solids, and its carbon graphite, with no barrier": [0, 0.007, 0, 5.1, 5.5, 10, 80], "C left in broken ligands by its first dose": [8.6, 15, 15, 16, 16, 16, 16], "at_175_°C_where_the_cycles_give_no_growth": {"left_on_each_nm2": {"O*": 16, "CCHC*": 5.0, "RuO(CH2CHCHCH2)*": 0.11}, "most_limiting_step": "Ru(CH2CHCHCH2)* → Ru(CH2CHCHCH)* + H*, in the dose and purge of NH3. Its barrier on the bare face is 0.40 eV. Made ten times faster both ways, it raises the growth a few cycles later from 4.2e-05 to 0.00029, the most of 1 tried that pile up no residue. Over the last 20 of 200 more cycles the mean growth is 0.00026 with that haste, and 4.4e-05 without."}}, "RPBE": {"outcomes": {"50 to 125 °C": "no growth of Ru, with solid C favoured", "150 to 175 °C": "self-limited growth, with solid C favoured", "200 to 450 °C": "self-limited growth", "475 to 650 °C": "etching"}, "°C": [100, 150, 200, 250, 300, 350, 400], "Ru in a cycle": [0, 0.18, 2.5, 3.8, 4.5, 3.9, 4.3], "Ru from the precursor alone, with no sink for its carbon": [0, 0, 0.007, 0, 0, 0, 0], "Ru from the precursor alone, if its residues can form solids, and its carbon graphite, with no barrier": [0, 0, 1.3, 5.3, 68, 990, 8400], "C left in broken ligands by its first dose": [12, 12, 12, 13, 16, 16, 15], "at_125_°C_where_the_cycles_give_no_growth": {"left_on_each_nm2": {"O*": 15, "CCHCHC*": 2.6, "CCHC*": 0.61}, "most_limiting_step": "CHCHCHC* → CHCHC* + CH*, in the dose and purge of O2. Its barrier on the bare face is 0.84 eV. Made ten times faster both ways, it raises the growth a few cycles later from 0.0024 to 0.13, the most of 1 tried that pile up no residue. Over the last 20 of 200 more cycles the mean growth is 0.11 with that haste, and 0.0019 without."}}, "rev-vdW-DF2, if every adsorbate crowds every other": {"50 to 125 °C": "no growth of Ru, with solid RuO2 favoured", "150 to 300 °C": "no growth of Ru, with solid C favoured", "325 to 350 °C": "no growth of Ru, with solid RuO2 favoured", "375 °C": "self-limited growth, with solid C favoured", "400 to 500 °C": "no growth of Ru, with solid RuO2 favoured", "525 °C": "no growth of Ru", "550 °C": "etching", "575 to 650 °C": "self-limited growth"}}, "one_simulated_cycle": {"about": "Cycle 3 of rev-vdW-DF2's simulation at 275 °C, on each nm². Only the largest amounts are given.", "doses": [{"dose": "Ru(CH2CHCHCH2)(CO)3", "gases_given_off_less_taken_up": {"H2(g)": 9.2, "CO(g)": 6.2, "CO2(g)": 5.8, "Ru(CH2CHCHCH2)(CO)3(g)": -4.0, "H2O(g)": 0.033}, "left_after_its_purge": {"O*": 9.9, "CCHC*": 5.3}}, {"dose": "O2", "gases_given_off_less_taken_up": {"O2(g)": -19, "CO2(g)": 16, "H2(g)": 2.5, "H2O(g)": 0.11}, "left_after_its_purge": {"O*": 16}}, {"dose": "NH3", "gases_given_off_less_taken_up": {}, "left_after_its_purge": {"O*": 16}}]}, "simulated_window_up_to_400_°C": {"rev-vdW-DF2": "125 to 400 °C", "r²SCAN+rVV10": "150 to 400 °C", "optB88-vdW": "225 to 400 °C", "RPBE": "200 to 400 °C", "agreement": "All have one, and share 225 to 400 °C.", "rev-vdW-DF2, if every adsorbate crowds every other": "none", "what the precursor's own deposition leaves of each window if its carbon can also become graphite with no barrier": {"rev-vdW-DF2": "125 to 225 °C", "r²SCAN+rVV10": "150 to 225 °C", "optB88-vdW": "225 °C", "RPBE": "none"}, "caveat": "Within rev-vdW-DF2's window, a long dose of the precursor by itself favours solid C. It might go on decomposing on that solid, which the model can't show, so a real window may end far lower.", "solids_within_a_cycle": "At 275 °C rev-vdW-DF2 favours solid C after Ru(CH2CHCHCH2)(CO)3, by 1.00 eV an atom; and RuO2 after O2, by 0.70 eV an atom; and RuO2 after NH3, by 0.45 eV an atom. The model keeps such atoms on top, for another dose to remove, so a real film may be less pure, or that solid.", "self-limited growth, without the window's other conditions": {"rev-vdW-DF2": "125 to 400 °C", "r²SCAN+rVV10": "100 to 400 °C", "optB88-vdW": "200 to 400 °C", "RPBE": "150 to 400 °C"}}}